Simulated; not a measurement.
{"formula": "ScNb3In2C2", "space_group": "P3m1", "property": "plasma frequency and Fermi velocity", "method": {"name": "r²SCAN", "program": "The DFT code and BoltzTraP2 26.3.1", "known_error": "In our tests on 28 metals, its plasma frequencies missed the measured ones by 13% in the median and were mostly too high, most of all in the magnets Fe and FeSn, at 1.7 and 2.6 times the measured."}, "notes": ["BoltzTraP2 interpolated the bands from 1117 irreducible k-points. The sums over the Fermi surface are at 300 K, without spin–orbit coupling. The plasma frequency is Drude's, unscreened. All electrons are taken to have one mean free path λ, which isn't calculated. Correlations that make electrons heavier are left out."], "structure": {"cell": {"a": 3.208, "c": 14.617}, "sites": [["Sc", "1a", 0, 0, 0], ["Nb", "1a", 0, 0, 0.3414], ["Nb", "1b", "1/3", "2/3", 0.5027], ["Nb", "1b", "1/3", "2/3", 0.8327], ["In", "1a", 0, 0, 0.6678], ["In", "1b", "1/3", "2/3", 0.1745], ["C", "1c", "2/3", "1/3", 0.4213], ["C", "1c", "2/3", "1/3", 0.9123]], "relaxed_in": "r²SCAN", "starting_structure": "a calculated one, made by putting other elements into a structure from the Materials Project or the Crystallography Open Database and relaxing it with the learned potential PET-OMat"}, "values": {"plasma_frequency_eV": 2.09, "rms_fermi_velocity_1e5_m_per_s": 3.33, "resistivity_times_mean_free_path_1e-16_ohm_m2": 41.2, "lowest_plasma_frequency_eV": 0.95, "highest_plasma_frequency_eV": 2.47, "resistivity_times_mean_free_path_along_best_axis_1e-16_ohm_m2": 30.1, "resistivity_times_mean_free_path_along_worst_axis_1e-16_ohm_m2": 158}, "ground_state": {"method": "r²SCAN", "program": "dft", "energy_above_hull_meV_per_atom": 10, "magnetic_order": "none"}, "notes_on_the_results": {"notes": ["The plasma frequency is 2.47 eV in the ab plane and 0.95 along c, with a root mean square of 2.09. On their own k-mesh, these sums have 0.24 states per eV and atom at the Fermi level.", "The resistivity times λ is 30.1 × 10⁻¹⁶ Ω m² in the ab plane and 158 along c, with a harmonic mean of 41.2."]}, "run_times": {"this_property": ["r²SCAN single point with band energies (8 atoms, 432 k-points, bands at 100 k-points): 17 s on 4 vCPUs (AMD EPYC).", "r²SCAN single point with band energies, 6 runs (8 atoms, 432 k-points): from 10 s (bands at 198 k-points) to 35 s (bands at 320 k-points) on 16 vCPUs (AMD EPYC), summing to 1.9 min.", "BoltzTraP2, band interpolation and Boltzmann transport, 4 runs (8 atoms, 5 bands): from 3 s (100 irreducible k-points) to 10 s (1,117 irreducible k-points) on 4 vCPUs (AMD EPYC), summing to 22 s.", "Together these used 33 vCPU-minutes."]}}